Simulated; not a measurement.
{"formula": "Ba5Se4Br", "space_group": "Immm", "property": "optical response and colour of a metal", "method": {"name": "r²SCAN+rVV10", "program": "dft", "known_error": "In our tests on 21 metals, its reflectance near 633 nm missed the measured one by 4 percentage points in the median, but by 19 to 28 in copper, TiN and AuAl₂, and in an earlier test by 38 in VN."}, "notes": ["The spectrum is that of independent particles, without local fields or spin–orbit coupling. The free electrons' damping isn't calculated, but taken as 0.1 eV. The transitions between bands are smeared by 0.1 eV, and their lifetimes, which would smooth peaks and dips, are left out.", "A reflectance is a flat surface's at normal incidence, and the colour is that of its mirror reflection in daylight. They and ε are means over polarisations. The film is free-standing and has that mean ε, and the sunlight is AM1.5G. The sphere is far smaller than the wavelength, and a value for a range is a mean over photon energy.", "The lowest plasmon is taken as the first energy at which ε₁ rises through zero with an ε₂ under 2, or under 5 if that zero is sharp. The strongest peak of energy loss can lie far higher."], "structure": {"cell": {"a": 4.664, "b": 6.578, "c": 23.311}, "sites": [["Ba", "2a", 0, 0, 0], ["Ba", "4i", 0, 0, 0.1993], ["Ba", "4i", 0, 0, 0.3937], ["Se", "4j", 0.5, 0, 0.098], ["Se", "4j", 0.5, 0, 0.2998], ["Br", "2d", 0.5, 0, 0.5]], "relaxed_in": "r²SCAN+rVV10", "starting_structure": "a calculated one from the Alexandria database"}, "values": {"unscreened_plasma_energy_of_free_electrons_eV": 2.58, "least_unscreened_plasma_energy_over_polarisations_eV": 2.49, "polarisation_of_plasmon_and_onset": "none, as they are those of the mean ε", "lowest_plasmon_eV": 1.24, "interband_onset_eV": null, "width_of_clear_window_above_plasmon_eV": 2.01, "reflectance_percent": {"450 nm": 14, "550 nm": 10, "633 nm": 8, "650 nm": 7}, "permittivity_at_633_nm": {"ε1": 3.1, "ε2": 0.12}, "interband_ε2": {"0.5 eV": 0.55, "0.75 eV": 0.22, "1 eV": 0.12, "1.25 eV": 0.07, "1.5 eV": 0.04, "2 eV": 0.03, "3 eV": 0.14, "5 eV": 3.8}, "colour_CIELAB": {"L*": 38, "a*": -2, "b*": -10, "C*": 11}, "sunlight_absorbed_by_an_opaque_piece_percent": 75, "daylight_through_a_10_nm_film_percent": 96, "width_of_hyperbolic_range_eV": 0.0, "absorption_of_a_small_sphere_in_water_um2_per_um3": {"400 to 700 nm": 0.5, "700 to 1350 nm": 15}, "mean_interband_ε2_from_800_to_2500_nm": 0.16}, "ground_state": {"method": "r²SCAN+rVV10", "program": "dft", "energy_above_hull_meV_per_atom": 9, "magnetic_order": "none"}, "notes_on_the_results": {"notes": ["The free electrons' plasma energy is 2.58 eV (2.6 along a, 2.7 along b and 2.5 along c). With the transitions between bands, the lowest plasmon lies at 1.24 eV, where the mean ε₁ rises through zero and ε₂, with the free electrons' part, is 0.42. By axis, the lowest plasmons are: 1.24 eV along a, 1.22 eV along b and 1.26 eV along c.", "Up to 8 eV, the mean ε₂ of the transitions between bands has a local peak of 6.5 at 6.8 eV. It is already over 1 at 0.3 eV, the lowest energy that is looked at, so no onset is given. But it falls under 1 higher up. Counting only energies below 5 eV, it stays there longest from 0.40 eV, and that stretch ends at 3.25 eV. It stays under 1 from the plasmon up to 3.25 eV, which is a clear window of 2.01 eV.", "Between 0.5 and 5 eV, a small sphere of it in water absorbs with its most prominent peak at 0.95 eV, where its cross-section for each volume is 106 μm² per μm³ and ε is −3.6 + 0.86i for the polarisation that absorbs most. The sphere's plasmon needs ε₁ near −3.5 and a small ε₂.", "From 7.39 eV to 7.62 eV, ε₁ is negative for one polarisation and positive for another. But to count as hyperbolic it has to be larger in size than ε₂ in both, and no such range is 0.05 eV wide. Within that stretch it comes nearest at 7.54 eV, where ε is −0.47 + 5.6i along a, 0.41 + 5.3i along b and 0.00 + 5.6i along c."]}, "run_times": {"this_property": ["r²SCAN+rVV10 single point with independent-particle optics (10 atoms, 160 k-points, 80-point k-mesh for the optics, 183 bands, k·p interpolation between the k-points): 75 s on 4 vCPUs (AMD EPYC)."]}}